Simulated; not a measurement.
{"formula": "BeSiN2", "space_group": "I-42d", "property": "point defect", "of": {"defect": "interstitial Be"}, "method": {"name": "r²SCAN supercell at one k-point, searched from several starting structures in PBEsol, corrected for its size, and set against HSE06's band edges", "program": "VASP 6.6.1, with our DFT code for the band edges and the permittivity, and pydefect 0.10.1 for the correction"}, "notes": ["Charges from +2 to 0 were calculated, in a supercell of 96 atoms whose images lie 9.5 Å apart. There, at one mean-value k-point, away from Γ, VASP relaxed seven defect structures with PBEsol, and then, with r²SCAN, the best at each charge that the defect held. A relaxation stops, often at its first step in the second functional, once it is predicted to gain under 4 meV more in the first or 8 meV in the second, and that gain is counted. One that runs out of steps may have up to 50 meV left. The size correction (after Kumagai and Oba) uses a static permittivity of 8.2 to 8.4 by axis.", "Aligned by the mean electrostatic potential, HSE06's valence-band top lies 0.69 eV below r²SCAN's, and its conduction-band bottom 0.03 eV below r²SCAN's, whose gap is 4.21 eV with the supercell's settings. Unless it is said below, a deep level stays put while those edges move, so its depth changes by that edge's shift.", "The remaining notes are on the crystal's structure and ground state.", "The gap in r²SCAN is typically 20 to 30% too narrow, by our tests."], "caution": "Some of these results are doubtful; see the notes after them.", "values": {"host_band_gap_eV": 4.87, "stable_charges": [2, 1, 0], "further_charges_may_be_stable": true, "transition_levels": [{"charges": "+2/+1", "above_valence_band_eV": 4.75, "below_conduction_band_eV": 0.11}, {"charges": "+1/0", "above_valence_band_eV": null, "below_conduction_band_eV": null}], "formation_energy_with_fermi_level_at_valence_band_top_eV": {"+2": -3.42, "+1": 1.33, "0": null}, "formation_energy_with_fermi_level_in_mid_gap_eV": 1.44, "growth_for_these_energies": {"favours_the_defect": "most", "chemical_potentials_from_elements_at_0_K_eV": {"Be": -0.25}, "in_equilibrium_with": ["elemental Si", "solid Be₃N₂ from the Materials Project"]}, "opposite_growth": {"chemical_potentials_from_elements_at_0_K_eV": {"Be": -1.91}, "in_equilibrium_with": ["N₂ gas at 1000 K and 1 bar", "solid Si₃N₄ from the Materials Project"], "adds_to_formation_energy_eV": 1.66}, "unpaired_electrons": {"+2": 0, "+1": 1}}, "structure": {"cell": {"a": 4.051, "c": 8.116}, "sites": [["Be", "4a", 0, 0, 0], ["Si", "4b", 0, 0, 0.5], ["N", "8d", 0.2558, 0.25, 0.125]], "relaxed_in": "r²SCAN", "starting_structure": "a calculated one from the Alexandria database"}, "ground_state": {"method": "r²SCAN", "program": "our DFT code", "energy_above_hull_meV_per_atom": 0, "magnetic_order": "none"}, "notes_on_the_results": {"notes": ["The level (+1/0) isn't given: a further electron may well be held like the one before it, but this method can't show how deeply. It isn't known whether the defect can turn negative. At a charge of +1 the electron has a wide orbital made of the band's own states, so that electron's energy is counted from the conduction-band bottom, and moves with it from r²SCAN to HSE06.", "At a charge of +2, it has 4 N at 1.66 to 1.72 Å. At a charge of +1, with one unpaired electron, it has 4 N at 1.65 to 1.73 Å.", "At a charge of 0 it or the atoms near it can rearrange, but the best such structure that was found misses being stable by 0.33 eV where it comes nearest: it has 4 N at 1.65 to 1.74 Å.", "From its element at 0 K, whatever else that would form, it costs 0.25 eV less.", "These further numbers aren't settled. By r²SCAN's own states, at +2, +1 and 0, (+1/0) lies 0.26 eV inside the conduction band. A carrier in a wide orbital is counted from its band edge there, and moves with it from r²SCAN to HSE06. The energy of so spread an electron depends on the cell. At its one k-point, the perfect crystal's lowest empty level lies 0.79 eV above the conduction-band bottom.", "These numbers aren't settled, and are only for information. With the Fermi level at the valence-band top, the formation energy came out at 6.13 eV or less at a charge of 0. A bound isn't a run's energy, but that of the next charge with a weakly bound carrier added.", "N₂ is taken as no richer than at 1000 K and 1 bar, and all else is at 0 K. With the Fermi level less than 1.71 eV above the valence-band top its energy is below zero, so it would form until it had pushed the Fermi level back.", "Each charge's spin was chosen at a k-point that splits degenerate levels, and in PBEsol unless another came close there, so a higher one may be the true one. Only its likeliest places were calculated, so a lower one may have been missed. Only the nearest neighbours are listed, so longer bonds may be left out. HSE06 often makes so wide a gap too narrow, by a few tenths of an eV or, in the widest, by over 2 eV, so levels may lie further from one edge or both than is given, and one just inside the true gap may be missed. The edges' error also passes into the formation energies of charged states, and of those with a shallow or localised carrier.", "Another form of this crystal is 2 meV per atom lower, so this one may be unstable to a distortion that this supercell can't hold."], "on_the_method": {"known_error": "This sort of defect wasn't checked systematically, but donors' levels deeper than 0.1 eV were 0.4 eV from measured ones on average, and anion vacancies' 0.6 eV; formation energies were 0.5 eV off for Schottky and Frenkel pairs, nearly all in halides, and a like calculation of neutral oxygen vacancies was 0.8 eV off."}}, "run_times": {"this_property": ["Our DFT code, r²SCAN single point (8 atoms, 128 k-points): 5 s on 4 vCPUs (Intel Xeon).", "Our DFT code, HSE06 single point with band energies (8 atoms, 75 k-points, bands at 1 k-point): 8 s on 16 vCPUs (Intel Xeon).", "Our DFT code, r²SCAN single point with band energies (8 atoms, 245 k-points, bands at 4 k-points): 5 s on 4 vCPUs (Intel Xeon).", "Our DFT code, r²SCAN DFPT Γ-point phonons, permittivity and Born charges with their ground state (8 atoms, 128 k-points, further k-points of its own for the field's response): 17 s on 4 vCPUs (AMD EPYC).", "pydefect, finite-size charge corrections, 7 runs: 2 to 3 s each on 4 vCPUs, summing to 16 s.", "Its runs, timed or not, include those on the perfect crystal, and any on an element, but not those behind its hull of competing phases."]}}